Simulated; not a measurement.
{"formula": "MgCr4Se8", "space_group": "F-43m", "property": "lattice thermal conductivity", "of": {"temperature_K": 300}, "method": {"name": "the phonons' Boltzmann equation with three-phonon, four-phonon and isotope scattering but none by electrons or spins, and wave-like tunnelling between branches, on forces from r²SCAN", "program": "The DFT code, phono3py 4.13 and FourPhonon 1.3, with our own scripts for the force constants", "known_error": "In our test on six metals, against the lattice's part in published calculations that have the electrons' scattering, three came within 15% and three were about 2 to 4 times too high, and four carbides and nitrides that we checked for their high values were 4 to 9 times too high."}, "notes": ["The crystal is taken as perfectly ordered, and any mixing of its elements on one kind of site, as in a solid solution, would usually lower the conductivity, and greatly if their masses differ widely.", "The conductivity is a mean over directions, for the perfect lattice as it is at 0 K, whether or not that survives to this temperature.", "The force constants were fitted to the forces in 60 randomly displaced supercells, without the long-range forces of Born charges, which need a gap.", "The forces are those of the ferromagnetic state that was calculated, at 0 K. Heat that the spins carry is left out, and so is their scattering of phonons. That scattering would lower the lattice's part, above all where the spins are disordered.", "In r²SCAN the crystal has no gap, or one of under 0.1 eV. Heat that electrons carry, which is most of a good metal's, is left out, and so is their scattering of phonons. In our test, InAs, InSb and black phosphorus, whose calculated gaps are under 0.1 eV, came within 13% of their measured conductivities. Cu, TiC and θ-TaN came within 15% of the lattice's part in published calculations that have that scattering, but W was 4 times as high. Al was about 2 to 3.5 times as high as published even without it. TiN, HfN, TaC and NbC, which were checked for their high values, were 4 to 9 times as high as published lattice parts.", "The strongest bonds set the cubic forces' share, which says little of a loosely held atom.", "The carriers' medians are weighted by the heat that each mode carries, and that of the free path needn't be the product of the other two. These medians follow whichever modes still carry the heat, so more scattering can raise them.", "Branches are counted from the lowest at each wavevector.", "The phonons' mesh has 729 wavevectors, and a listed mode's share of the heat is that of all its equivalent wavevectors together. The modes nearest Γ also stand for the longer waves that the mesh misses, so their shares, and those of the lowest frequencies, depend on the mesh.", "Tunnelling between branches is in the conductivity, and is left out of the shares of the heat and of the medians.", "An element's sites are numbered in the order in which the structure lists them.", "The heat capacity and the diffusivity too are the vibrations' alone.", "The supercells' electrons are smeared by 0.2 eV, which weakens any anomaly that comes from the Fermi surface.", "Wavevectors q are in the reciprocal axes of the conventional cell.", "The remaining notes are on the crystal's structure and ground state.", "Without a U, r²SCAN can turn an insulating sulfide or selenide with moments into a metal, as r²SCAN did GaV₄S₈ in our tests, though most such metals had no gap in HSE06 either.", "r²SCAN can give a metal moments that are too large, or that the real one lacks, and can choose the wrong order."], "values": {"conductivity_W_per_m_K": 3.7, "isotopically_pure_conductivity_W_per_m_K": 3.7, "conductivity_in_100_nm_grains_W_per_m_K": 2.2, "frequency_below_which_heat_is_carried_in_100_nm_grains_cm-1": {"50%": 43, "90%": 107}, "percent_of_heat_by_the_lowest_three_branches_in_100_nm_grains": 74, "lattice_thermal_diffusivity_mm2_per_s": 2.1, "isochoric_heat_capacity_MJ_per_m3_K": 1.77, "heat_carriers": {"median_free_path_nm": 61, "median_speed_km_per_s": 1.8, "median_lifetime_ps": 27, "percent_of_heat_capacity_that_carries_half_the_heat": 0.8}, "frequency_below_which_heat_is_carried_cm-1": {"50%": 32, "90%": 84}, "percent_of_heat_by_frequency_cm-1": {"0 to 20": 16, "20 to 40": 44, "40 to 60": 22, "60 to 80": 7, "80 to 100": 4, "100 to 120": 3, "over 120": 4}, "percent_of_heat_by_branch": {"1": 26, "2": 31, "3": 28, "4": 3, "5": 2, "6": 2, "7 to 39": 9}, "modes_that_carry_the_most_heat": [{"branch": 3, "at": "q = (1/9, 1/9, 1/9)", "equivalent_wavevectors": 8, "frequency_cm-1": 24, "speed_km_per_s": 3.9, "lifetime_ps": 75, "percent_of_heat": 9.0}, {"branch": 3, "at": "q = (2/9, 0, 0)", "equivalent_wavevectors": 6, "frequency_cm-1": 26, "speed_km_per_s": 3.5, "lifetime_ps": 60, "percent_of_heat": 4.2}, {"branch": 2, "at": "q = (1/9, 1/9, 1/9)", "equivalent_wavevectors": 8, "frequency_cm-1": 11, "speed_km_per_s": 1.8, "lifetime_ps": 160, "percent_of_heat": 3.9}, {"branch": 1, "at": "q = (1/9, 1/9, 1/9)", "equivalent_wavevectors": 8, "frequency_cm-1": 11, "speed_km_per_s": 1.8, "lifetime_ps": 160, "percent_of_heat": 3.9}, {"branch": 3, "at": "q = (1/3, 1/9, 1/9)", "equivalent_wavevectors": 24, "frequency_cm-1": 43, "speed_km_per_s": 3.2, "lifetime_ps": 21, "percent_of_heat": 3.8}, {"branch": 1, "at": "q = (1/3, 1/9, 1/9)", "equivalent_wavevectors": 24, "frequency_cm-1": 22, "speed_km_per_s": 2.0, "lifetime_ps": 48, "percent_of_heat": 3.4}, {"branch": 3, "at": "q = (2/9, 2/9, 0)", "equivalent_wavevectors": 12, "frequency_cm-1": 38, "speed_km_per_s": 3.3, "lifetime_ps": 31, "percent_of_heat": 3.2}, {"branch": 2, "at": "q = (1/3, 1/9, 1/9)", "equivalent_wavevectors": 24, "frequency_cm-1": 23, "speed_km_per_s": 1.8, "lifetime_ps": 46, "percent_of_heat": 2.7}], "heat_capacity_weighted_anharmonic_linewidth_percent_of_frequency": 1.4, "cubic_forces_at_classical_thermal_displacements_percent_of_harmonic": 20, "four_phonon_percent_of_heat_carrying_phonons_scattering": 9, "tunnelling_percent_of_conductivity": 4}, "structure": {"cell": {"a": 10.46}, "sites": [["Mg", "4a", 0, 0, 0], ["Cr", "16e", 0.3815, 0.3815, 0.3815], ["Se", "16e", 0.1378, 0.1378, 0.1378], ["Se", "16e", 0.6205, 0.6205, 0.6205]], "relaxed_in": "r²SCAN", "starting_structure": "a calculated one from the Alexandria database"}, "ground_state": {"method": "r²SCAN", "program": "dft", "energy_above_hull_meV_per_atom": 46, "magnetic_order": "ferromagnetic"}, "notes_on_the_results": {"notes": ["The conductivity would be 10% higher without four-phonon scattering, and unchanged in the relaxation-time approximation.", "Our own correction for the longest sound waves, which phono3py's mesh samples poorly, gives 13% of the conductivity.", "The grains' walls are taken to scatter every phonon. The conductivity in grains includes 0.12 W/(m K) of tunnelling, which was calculated again with the walls' scattering added to the modes' widths.", "Tunnelling isn't calculated again for the mean values without four-phonon scattering and with one isotope of each element, but is held at 0.13 W/(m K).", "By the fitted force constants, the lowest optical mode at Γ is 86 cm⁻¹, with 74% of its kinetic energy on Se (39% on Se2 and 35% on Se1) and 26% on Cr; and the lowest mode of the waves that double the cell, at L, is 40 cm⁻¹, moving the atoms mostly across the wavevector, with 73% of its kinetic energy on Se (39% on Se1 and 35% on Se2) and 24% on Cr. A mode can be low because its atoms are heavy, so these shares needn't show which atom is held most loosely.", "A separate calculation of its harmonic spectrum, by frozen waves, found no imaginary mode at its own wavevectors."]}, "run_times": {"this_property": ["Drawing of randomly displaced supercells: 1 s on 4 vCPUs (AMD EPYC).", "r²SCAN single point, 64 runs (spin-polarised): from 50 s (39 atoms, 24 k-points) to 3.3 min (65 atoms, 45 k-points) on 16 vCPUs, summing to 99 min.", "phono3py and FourPhonon, phonon Boltzmann transport with three-phonon scattering and randomly sampled four-phonon processes, after a fit of force constants to given forces (13 atoms, 729 three-phonon q-points): 92 s on 16 vCPUs (AMD EPYC).", "Together these used 27 vCPU-hours."]}}